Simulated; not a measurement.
{"formula": "Rb2LiRh3F12", "space_group": "R-3m", "property": "relaxed structure and formation energy", "method": {"name": "r²SCAN", "program": "dft", "known_error": "On oxides and halides in our tests, it missed measured formation enthalpies by 0.07 eV per atom and volumes by 1% on average. Its competing phases and elements may have used any of our builds. Put on one zero, their energies agreed within 0.13 meV per atom in nine of ten, but about one magnetic run in fifty ended in another state."}, "notes": ["A learned potential took the relaxation's first steps, and DFT finished it. No distortion of lower symmetry was looked for, except any that an order of spins or orbitals brings, so the crystal may be unstable against one.", "The hull is built from a list of measured and predicted phases of these elements, in the same method. Most of those were relaxed by a learned potential and then loosely by DFT, which in a few left the potential's cell as it was.", "In our tests the cohesive energies of 22 transition metals missed by 0.4 eV per atom on average, and a compound carries its elements' errors in proportion.", "A label such as F1 counts that element's sites, in the structure's order.", "The formation energy is relative to bcc Rb, bcc Li, fcc Rh and F₂ molecules.", "Our list of phases has no other structure of this formula, so none was compared.", "In our tests on compounds of Rh, Ir, Pd, Pt or Au with oxygen or a halogen, the gap in r²SCAN was typically 30 to 50% narrower than HSE06's, which may itself be too wide."], "values": {"formation_energy_eV_per_atom": -2.27, "energy_above_hull_meV_per_atom": 17, "cohesive_energy_eV_per_atom": 3.93, "band_gap_eV": 1.72, "gap_is_direct": true, "least_direct_gap_eV": 1.72, "density_g_per_cm3": 4.4, "volume_Å3_per_atom": 14.97, "magnetic_order": "none", "dimensions_of_bonding": 3, "is_polar": false, "nearest_neighbours_Å": {"Rh–F": 1.96, "Li–F": 2.0, "Rb–F": 2.93}, "neighbours": {"Rb": "9 F (3 at 2.93, 3 at 3.17 and 3 at 3.46 Å) [6 more F at 3.67 Å]", "Li": "6 F at 2.00 Å [LiF₆ octahedron, angles 87 to 93°]", "Rh": "6 F (2 at 1.96 and 4 at 1.98 Å) [RhF₆ octahedron, angles 83 to 97°]", "F1": "1 Rh at 1.96 Å, 1 Li at 2.00 Å and 1 Rb at 2.93 Å", "F2": "2 Rh at 1.98 Å (130° apart) and 2 Rb at 3.17 and 3.46 Å"}, "shortest_distances_of_other_pairs_Å": {"Rh–Rh": 3.6, "Li–Rh": 3.65}, "lowest_mixture_of_other_formulas": [{"formula": "Rb2LiRhF6", "space_group": "R-3m", "share_of_atoms": 0.556, "formation_energy_eV_per_atom": -2.667, "structure_is_by_analogy": true}, {"formula": "RhF3", "space_group": "R-3c", "share_of_atoms": 0.444, "formation_energy_eV_per_atom": -1.811, "structure_is_from": "the Materials Project"}], "energy_above_that_mixture_meV_per_atom": 17}, "structure": {"cell": {"a": 7.197, "c": 18.016}, "sites": [["Rb", "6c", 0, 0, 0.3606], ["Li", "3a", 0, 0, 0], ["Rh", "9d", 0.5, 0, 0.5], ["F", "18h", 0.1352, 0.8648, 0.9398], ["F", "18h", 0.1377, 0.8623, 0.1937]], "relaxed_in": "r²SCAN", "before_relaxation": {"source": "a calculated one from the Alexandria database", "space_group": "R-3m", "cell": {"a": 7.336, "c": 18.342}, "sites": [["Rb", "6c", 0, 0, 0.3615], ["Li", "3a", 0, 0, 0], ["Rh", "9d", 0.5, 0, 0.5], ["F", "18h", 0.1375, 0.8625, 0.9402], ["F", "18h", 0.1376, 0.8624, 0.1921]]}}, "notes_on_the_results": {"notes": ["Through its 6 F, Li shares corners with 6 Rh. Through its 6 F, Rh shares corners with 2 Li and 4 Rh (Rh–F–Rh 130°). That count leaves out Rb.", "No moments survive from a start with parallel spins.", "The band gap is direct, at the zone-boundary point k = (0, 0, 1.5). Here k is in the reciprocal axes of the conventional cell."]}, "run_times": {"relaxation_and_ground_state": ["The learned potential PET-MAD, first guess at the structure, which DFT may not use (18 atoms): 13 s on 4 vCPUs (Intel Xeon).", "r²SCAN single point, 2 runs (18 atoms): 20 s (50 k-points, spin-polarised) and 20 s (162 k-points) on 4 vCPUs (Intel Xeon).", "r²SCAN relaxation (18 atoms, 50 k-points, 7 steps): 22 s on 4 vCPUs (Intel Xeon).", "r²SCAN single point with band energies, 2 runs (18 atoms, 50 k-points): 11 s (bands at 3 k-points) and 21 s (bands at 32 k-points) on 4 vCPUs (Intel Xeon).", "Together these used 7.1 vCPU-minutes."]}}